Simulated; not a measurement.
{"formula": "Cs2N2Br", "space_group": "C2/m", "property": "Bader charges", "method": {"name": "r²SCAN+rVV10, with Bader's analysis of the density", "program": "our DFT code", "known_error": "In our tests on over 100 crystals, our DFT code's and VASP's mean charges of an element differed by 0.01 e in the median, and by about 0.3 e at most, in perchlorates, where our DFT code's match a calculation with all the electrons."}, "notes": ["A Bader charge is not an oxidation state: in a salt it's usually smaller, and in an alloy it also counts how the atoms share the space.", "Our own script averages the atoms' charges, and gives any maximum of the density on a bond between two like atoms of a non-metal or metalloid to those atoms.", "The remaining notes are on the crystal's structure and ground state.", "r²SCAN+rVV10 can choose the wrong magnetic order, or give one to a crystal that really has none."], "caution": "The crystal's structure or ground state is in some doubt; see the notes after the results.", "structure": {"cell": {"a": 8.342, "b": 5.018, "c": 8.912, "beta": 114.9}, "sites": [["Cs", "4i", 0.2217, 0, 0.7314], ["N", "4i", 0.4553, 0, 0.5355], ["Br", "2a", 0, 0, 0]], "relaxed_in": "r²SCAN+rVV10", "starting_structure": "a calculated one from the Alexandria database"}, "values": {"mean_charges_e": {"Cs": 0.81, "N": -0.39, "Br": -0.84}, "mean_basin_volumes_Å3": {"Cs": 39.8, "N": 19.7, "Br": 47.7}}, "ground_state": {"method": "r²SCAN+rVV10", "program": "our DFT code", "energy_above_hull_meV_per_atom": 35, "magnetic_order": "antiferromagnetic"}, "notes_on_the_results": {"notes": ["The remaining notes are on the crystal's structure and ground state.", "In its magnetic order, a distortion strains the crystal by up to 0.4%, which is averaged out in the structure that is given.", "In r²SCAN+rVV10, a gap as narrow as this crystal's is often half the real one, or less."]}, "run_times": {"this_property": ["Our DFT code, r²SCAN+rVV10 single point with Bader charges (10 atoms, 300 k-points, spin-polarised): 46 s on 16 vCPUs (Intel Xeon)."]}}